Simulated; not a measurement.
{"formula": "La3Pd8Ag", "space_group": "R3m", "property": "electric field gradients and quadrupole couplings", "method": {"name": "r²SCAN", "program": "our DFT code", "known_error": "In our tests on 74 crystals, 83 quadrupole couplings of various elements lay typically 10% from the measured ones, and within 25% four times in five, though small ones can be far off."}, "notes": ["The gradients are for atoms at rest. Vzz is the tensor's principal value of largest size. A coupling is the size of eQVzz/h, for the isotope's tabulated quadrupole moment Q (Stone, IAEA, INDC(NDS)-0833, 2021). A site's number counts its element's sites in the structure's order."], "caution": "Some of these results are doubtful; see the notes after them.", "structure": {"cell": {"a": 5.453, "c": 26.979}, "sites": [["La", "3a", 0, 0, 0], ["La", "3a", 0, 0, 0.1308], ["La", "3a", 0, 0, 0.5213], ["Pd", "3a", 0, 0, 0.3211], ["Pd", "3a", 0, 0, 0.8214], ["Pd", "9b", 0.1669, 0.8331, 0.4046], ["Pd", "9b", 0.1681, 0.8319, 0.9045], ["Ag", "3a", 0, 0, 0.6411]], "relaxed_in": "r²SCAN", "starting_structure": "a calculated one from the Alexandria database"}, "values": {"sites": {"La1": {"Vzz_1e21_V_per_m2": 10.1, "asymmetry": 0.0, "Vzz_axis": "along c", "isotope": "139La", "quadrupole_coupling_size_MHz": 50.2, "highest_NQR_line_MHz": 10.8}, "La2": {"Vzz_1e21_V_per_m2": 2.81, "asymmetry": 0.0, "Vzz_axis": "along c (towards a neighbouring La)", "isotope": "139La", "quadrupole_coupling_size_MHz": 14.0, "highest_NQR_line_MHz": 3.0}, "La3": {"Vzz_1e21_V_per_m2": -2.54, "asymmetry": 0.0, "Vzz_axis": "along c (towards a neighbouring Ag)", "isotope": "139La", "quadrupole_coupling_size_MHz": 12.6, "highest_NQR_line_MHz": 2.71}, "Pd1": {"Vzz_1e21_V_per_m2": -8.42, "asymmetry": 0.0, "isotope": "105Pd", "quadrupole_coupling_size_MHz": 134, "highest_NQR_line_MHz": 40.3}, "Pd2": {"Vzz_1e21_V_per_m2": -15.7, "asymmetry": 0.0, "isotope": "105Pd", "quadrupole_coupling_size_MHz": 250, "highest_NQR_line_MHz": 75.0}, "Pd3": {"Vzz_1e21_V_per_m2": -12.7, "asymmetry": 0.9, "isotope": "105Pd", "quadrupole_coupling_size_MHz": 202, "highest_NQR_line_MHz": 54.3}, "Pd4": {"Vzz_1e21_V_per_m2": -13.9, "asymmetry": 0.37, "isotope": "105Pd", "quadrupole_coupling_size_MHz": 221, "highest_NQR_line_MHz": 64.7}, "Ag": {"Vzz_1e21_V_per_m2": -2.12, "asymmetry": 0.0}}}, "ground_state": {"method": "r²SCAN", "program": "our DFT code", "energy_above_hull_meV_per_atom": 21, "magnetic_order": "none"}, "notes_on_the_results": {"notes": ["The gradient at Pd1, Pd2, Pd3 and Pd4 is what is left of large parts that cancel. In our repeats of gradients over 0.3 × 10²¹ V/m² that passed our other checks, our DFT code's and VASP's sizes differed by over a quarter at 3 of 36 sites of Pd and 12 of 55 of Pt.", "At Pd1, Pd2, Pd3, Pd4 and Ag, a coarser mesh of k-points may change the gradient by up to a quarter, or by 0.04 × 10²¹ V/m² where it is small.", "Where the asymmetry is near 1, Vzz's sign and axis say little."]}, "run_times": {"this_property": ["Our DFT code, r²SCAN single point with electric field gradients (12 atoms, 864 k-points): 25 s on 16 vCPUs (AMD EPYC).", "Our DFT code, r²SCAN single point with electric field gradients (12 atoms, 500 k-points): 50 s on 4 vCPUs (AMD EPYC).", "Together these used 10 vCPU-minutes."]}}